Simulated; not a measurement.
{"formula": "LaMnNiGe2", "space_group": "I-4m2", "property": "surface energy and work function", "of": {"face": "(1 0 1)", "terminations": ["half a plane of La, with Mn at 0.97 Å beneath it as cut", "half a plane of La, with Ni at 0.97 Å beneath it as cut"]}, "method": {"name": "r²SCAN on a slab", "program": "dft", "known_error": "In our r²SCAN tests on four faces of Fe and Ni, work functions were 0.25 to 1.0 eV too low, and Fe's mean surface energy matched measurement; other magnets' are untested."}, "notes": ["The slab was started in the crystal's magnetic order, and no other was tried at the face.", "The surface stress is rough: in our test on one face of a metal, it went from 0.8 to 1.9 N/m with the mesh and the thickness.", "The moments are sizes, for each element's outermost atoms, however deep those lie. Each is within a sphere whose radius is about 0.4 of its atom's shortest bond, so a change in that bond at the face changes the value by that alone.", "The cut leaves half of one plane on each side, and a face that ends in a whole plane can have very different values.", "The cut breaks 17.0 La–Ge (3.25 Å), 8.5 La–Mn (3.34 Å), 8.5 La–Ni (3.34 Å), 8.5 Mn–Ni (2.97 Å), 4.2 Mn–Ge (2.47 Å) and 4.2 Ni–Ge (2.47 Å) bonds per nm², for the two new faces together.", "The slab's two sides differ, so its energy and stress are their means, and any pair of numbers is in the order of the terminations.", "The slab is bare and stoichiometric. A learned potential (PET-OMat) chose its cut and starting positions, from which r²SCAN relaxed it, with its middle held. A reconstruction may have been missed, and no other thickness was tried.", "The remaining notes are on the crystal's structure and ground state.", "r²SCAN can give a metal moments that are too large, or that the real one lacks, and can choose the wrong order."], "structure": {"cell": {"a": 4.207, "c": 10.397}, "sites": [["La", "2a", 0, 0, 0], ["Mn", "2c", 0, 0.5, 0.25], ["Ni", "2d", 0, 0.5, 0.75], ["Ge", "4e", 0, 0, 0.3743]], "relaxed_in": "r²SCAN", "starting_structure": "a calculated one from the Alexandria database", "slab": {"atoms": 30, "thickness_A": 11.7, "surface_cell": {"a": 4.21, "b": 11.22, "gamma": 90.0}}}, "values": {"mean_surface_energy_J_per_m2": 1.45, "work_function_eV": [2.84, 3.05], "mean_tensile_surface_stress_averaged_over_directions_N_per_m": 0.7, "outer_atoms_move_out_from_slab_middle_A": [{"La": -0.23}, {"La": -0.27}], "moment_within_spheres_of_topmost_atoms_μB": [{"Mn": 3.84, "Ni": 0.24}, {"Mn": 3.54, "Ni": 0.1}], "their_moment_within_spheres_in_the_crystal_μB": [{"Mn": 3.65, "Ni": 0.32}, {"Mn": 3.65, "Ni": 0.32}]}, "ground_state": {"method": "r²SCAN", "program": "dft", "energy_above_hull_meV_per_atom": 19, "magnetic_order": "ferromagnetic"}, "notes_on_the_results": {"notes": ["Another cut of this face gives 1.39 J/m², as the mean of its two sides."]}, "run_times": {"this_property": ["The learned potential PET-OMat, first guess at the structure, which DFT may not use (5 atoms): 8 s on 4 vCPUs (AMD EPYC).", "The learned potential PET-OMat, screening and relaxations of candidate slabs, 3 runs (at most 96 atoms): from 36 s (1 face) to 2.9 min (13 faces) on 16 vCPUs, summing to 4.2 min.", "r²SCAN relaxation in a fixed cell, 6 runs (spin-polarised, cell with vacuum): from 60 s (10 atoms, 81 k-points, 5 steps) to 8.2 min (40 atoms, 25 k-points, 5 steps) on 16 vCPUs, summing to 17 min.", "r²SCAN single point, 11 runs (spin-polarised): from 43 s (10 atoms, 169 k-points, cell with vacuum) to 9.2 min (40 atoms, 49 k-points, cell with vacuum) on 16 vCPUs (Intel Xeon), summing to 35 min.", "r²SCAN single point (5 atoms, 13×13×13 k-mesh, spin-polarised): 71 s on 4 vCPUs (Intel Xeon).", "Together these used 15 vCPU-hours.", "These runs were for 6 cuts of its faces together."]}}